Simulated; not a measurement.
{"formula": "Rb2AgBrF8", "space_group": "Immm", "property": "relaxed structure and formation energy", "method": {"name": "r²SCAN", "program": "dft", "known_error": "On oxides and halides in our tests, it missed measured formation enthalpies by 0.07 eV per atom and volumes by 1% on average. Its competing phases and elements may have used any of our builds. Put on one zero, their energies agreed within 0.13 meV per atom in nine of ten, but about one magnetic run in fifty ended in another state."}, "notes": ["A learned potential took the relaxation's first steps, and DFT finished it. No distortion of lower symmetry was looked for, except any that an order of spins or orbitals brings, so the crystal may be unstable against one.", "The hull is built from a list of measured and predicted phases of these elements, in the same method. Most of those were relaxed by a learned potential and then loosely by DFT, which in a few left the potential's cell as it was.", "In our tests the cohesive energies of 22 transition metals missed by 0.4 eV per atom on average, and a compound carries its elements' errors in proportion.", "A label such as F1 counts that element's sites, in the structure's order.", "The formation energy is relative to bcc Rb, fcc Ag, solid Br₂ and F₂ molecules.", "Our list of phases has no other structure of this formula, so none was compared.", "r²SCAN puts Cu's and Ag's filled d levels too high, so such a compound's gap is typically 1 to 2 eV too narrow, and can close."], "structure": {"cell": {"a": 5.088, "b": 6.447, "c": 12.172}, "sites": [["Rb", "4i", 0, 0, 0.2186], ["Ag", "2b", 0, 0.5, 0.5], ["Br", "2d", 0.5, 0, 0.5], ["F", "4g", 0, 0.2024, 0], ["F", "4j", 0.5, 0, 0.3423], ["F", "8l", 0, 0.2961, 0.3846]], "relaxed_in": "r²SCAN", "before_relaxation": {"source": "a calculated one, made by putting other elements into a structure from the Materials Project or the Crystallography Open Database and relaxing it with the learned potential PET-OMat", "space_group": "Immm", "cell": {"a": 5.436, "b": 6.712, "c": 12.22}, "sites": [["Rb", "4i", 0, 0, 0.223], ["Ag", "2b", 0, 0.5, 0.5], ["Br", "2d", 0.5, 0, 0.5], ["F", "4g", 0, 0.2111, 0], ["F", "4j", 0.5, 0, 0.341], ["F", "8l", 0, 0.3016, 0.3847]]}}, "values": {"formation_energy_eV_per_atom": -1.828, "energy_above_hull_meV_per_atom": 2, "cohesive_energy_eV_per_atom": 2.89, "band_gap_eV": 1.47, "gap_is_direct": true, "least_direct_gap_eV": 1.47, "density_g_per_cm3": 4.25, "volume_Å3_per_atom": 16.64, "magnetic_order": "none", "dimensions_of_bonding": 3, "is_polar": false, "nearest_neighbours_Å": {"Ag–F": 1.92, "Br–F": 1.92, "Rb–F": 2.78}, "neighbours": {"Rb": "12 F at 2.78 to 3.31 Å [distorted RbF₁₂ anticuboctahedron]", "Ag": "4 F at 1.92 Å [AgF₄ square, angles 86 to 94°]", "Br": "4 F at 1.92 Å [BrF₄ square]", "F1": "1 Br at 1.92 Å and 2 Rb at 2.96 Å", "F2": "1 Br at 1.92 Å and 4 Rb (2 at 2.96 and 2 at 3.31 Å)", "F3": "1 Ag at 1.92 Å and 3 Rb (1 at 2.78 and 2 at 3.13 Å)"}, "shortest_distances_of_other_pairs_Å": {"Rb–Ag": 3.68}, "lowest_mixture_of_other_formulas": [{"formula": "RbAgF4", "space_group": "P2_1/c", "share_of_atoms": 0.5, "formation_energy_eV_per_atom": -1.921, "structure_is_by_analogy": true}, {"formula": "RbBrF4", "space_group": "I4/mcm", "share_of_atoms": 0.5, "formation_energy_eV_per_atom": -1.739, "structure_is_from": "OQMD"}], "energy_above_that_mixture_meV_per_atom": 2}, "notes_on_the_results": {"notes": ["No moments survive from a start with parallel spins.", "The band gap is direct, at the zone-boundary point k = (0, 0.5, 0.5). The valence bands are as high at the zone-boundary point k = (0.5, 0, 0.5), to within 0.01 eV. Here k is in the reciprocal axes of the conventional cell."]}, "run_times": {"relaxation_and_ground_state": ["r²SCAN single point, 2 runs (12 atoms): 20 s (48 k-points, spin-polarised) and 28 s (240 k-points) on 4 vCPUs (Intel Xeon).", "r²SCAN relaxation (12 atoms, 48 k-points, 5 steps): 20 s on 4 vCPUs (Intel Xeon).", "r²SCAN single point with band energies, 2 runs (12 atoms, 48 k-points): 24 s (bands at 28 k-points) and 25 s (bands at 55 k-points) on 4 vCPUs (Intel Xeon).", "Together these used 7.8 vCPU-minutes."]}}